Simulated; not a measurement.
{"formula": "LaGa2", "space_group": "I4_1/amd", "property": "orbital make-up of the electronic states", "method": {"name": "r²SCAN, with Löwdin's projections of the states", "program": "our DFT code", "known_error": "In our tests on 61 crystals, our DFT code and VASP agreed within 0.05 eV on a centre and 1 point on a share nine times in ten, but another choice of orbitals often changes a share by 10 to 60% of itself, and typically moves a centre by 0.1 eV, or by 0.3 for an early metal's d and 0.7 for a metal's p."}, "notes": ["Our DFT code projects the states on free atoms' orbitals, made orthogonal by Löwdin's method, and our own script averages over energy, so counts and shares are approximate.", "A shell's centre is the mean energy of the middle 80% of its filled states, over all its element's atoms, and its marks are the means around their 10% and 90% points. Its count includes its share of the bonds, so a formally empty shell has one too.", "Energies are from the Fermi level, and states are counted down to −12 eV, or −17 for La 5d, Ga 4s and Ga 4p. A shell may have gaps between its marks, so its centre is a mean and needn't be a level. Weight in a distant band can pull a mark far out, and the centre too.", "Densities of states are of both spins, and are converged to about 5%, except beside narrow peaks and in dips. Those at the Fermi level are averaged over about 0.1 eV, so beside a steep edge they take in its tail.", "The rest of the states lies in shells that aren't named, such as most elements' outer s, or in no orbital, as between the atoms. Most metals' empty p shells aren't projected on, so their neighbours' counts and shares take in part of that weight.", "The d shell of La is wide enough to take in part of the neighbours' states, so its weight in the filled states and at the Fermi level can be too high.", "The f shell of La is empty in the free atom, so its count is mixed in from other states, and its weight in the filled states and at the Fermi level depends much on the projection."], "caution": "The crystal's structure or ground state is in some doubt; see the notes after the results.", "structure": {"origin_choice": 2, "cell": {"a": 4.362, "c": 15.004}, "sites": [["La", "4a", 0, 0.75, 0.125], ["Ga", "8e", 0, 0.25, 0.292]], "relaxed_in": "r²SCAN", "starting_structure": "a calculated one from the Alexandria database"}, "values": {"filled_shells": {"La 5d": {"electrons_per_atom": 2.0, "centre_eV": -1.68, "lower_mark_eV": -6.6, "upper_mark_eV": -0.2}, "La 4f": {"electrons_per_atom": 0.1, "centre_eV": -1.34, "lower_mark_eV": -4.8, "upper_mark_eV": -0.2}, "Ga 4s": {"electrons_per_atom": 1.0, "centre_eV": -6.51, "lower_mark_eV": -8.4, "upper_mark_eV": -3.2}, "Ga 4p": {"electrons_per_atom": 2.2, "centre_eV": -2.26, "lower_mark_eV": -7.2, "upper_mark_eV": -0.3}}, "states_at_the_fermi_level_per_eV_per_atom": 0.57, "mean_states_per_eV_per_atom_in_ranges_from_the_fermi_level": {"−1.5 to 0 eV": 0.73, "−0.3 to 0 eV": 0.79, "0 to 0.3 eV": 0.45, "0 to 1.5 eV": 0.33}, "shares_at_the_fermi_level_percent": {"La 5d": 55, "Ga 4p": 37, "La 4f": 4, "Ga 4s": 2, "the rest": 2}, "states_at_the_fermi_level_per_eV_per_atom_of_its_element": {"La 5d": 0.95, "La 4f": 0.074, "Ga 4s": 0.013, "Ga 4p": 0.32}}, "ground_state": {"method": "r²SCAN", "program": "our DFT code", "energy_above_hull_meV_per_atom": 23, "magnetic_order": "none"}, "notes_on_the_results": {"notes": ["Within 1.5 eV of the Fermi level the density of states, per eV and atom and averaged over about 0.1 eV, is highest (1.60) at −0.40 eV. It stays above half of that from −0.53 to −0.18 eV. Within 1.5 eV of the Fermi level it is lowest (0.11) at +1.05 eV.", "The remaining notes are on the crystal's structure and ground state.", "The crystal lies 23 meV per atom above another structure of this formula, a measured one (COD 8101139) in space group P6/mmm."]}, "run_times": {"this_property": ["Our DFT code, r²SCAN single point with density of states (6 atoms, 9×9×9 k-mesh, 16×16×16 k-mesh for the density of states): 17 s on 16 vCPUs (AMD EPYC)."]}}